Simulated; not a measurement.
{"formula": "LaIn(AsO4)2", "space_group": "I-4", "property": "effective masses", "method": {"name": "r²SCAN without spin–orbit coupling or phonons, as the bare bands' conductivity masses, averaged over each edge's carriers at 300 K", "program": "The DFT code and BoltzTraP2 26.3.1", "known_error": "We have no test on bands as narrow as its holes', whose masses depend strongly on the functional, and whose real carriers often hop as small polarons, while in our tests the electrons' masses of 12 semiconductors were 8% off HSE06's."}, "notes": ["A carrier's mass is the harmonic mean over directions.", "The distance to the next band is the least at one k-point, among the states within 0.1 eV of the edge.", "The remaining notes are on the crystal's structure and ground state.", "The gap in r²SCAN is typically 20 to 30% too narrow, by our tests."], "structure": {"cell": {"a": 5.015, "c": 11.577}, "sites": [["La", "2a", 0, 0, 0], ["In", "2c", 0, 0.5, 0.25], ["As", "2b", 0, 0, 0.5], ["As", "2d", 0, 0.5, 0.75], ["O", "8g", 0.1339, 0.2489, 0.4194], ["O", "8g", 0.1581, 0.7505, 0.8223]], "relaxed_in": "r²SCAN", "starting_structure": "a calculated one from the Alexandria database"}, "values": {"electron_mass_mₑ": 0.35, "electron_masses_by_direction_mₑ": {"in the ab plane": 0.34, "along c": 0.37}, "electron_density_of_states_mass_mₑ": 0.34, "effective_density_of_conduction_states_at_300_K_per_cm3": 5.1e+18, "conduction_bottom_at": "Γ", "distance_to_the_next_conduction_band_eV": 3.31, "hole_mass_mₑ": 3.7, "hole_masses_by_direction_mₑ": {"in the ab plane": 3.3, "along c": 4.7}, "hole_density_of_states_mass_mₑ": 5.5, "effective_density_of_valence_states_at_300_K_per_cm3": 3.2e+20, "valence_top_at": "Γ", "distance_to_the_next_valence_band_eV": 0.0}, "ground_state": {"method": "r²SCAN", "program": "dft", "energy_above_hull_meV_per_atom": 67, "magnetic_order": "none"}, "notes_on_the_results": {"notes": ["Two bands meet at the valence top, to within 5 meV."]}, "run_times": {"this_property": ["r²SCAN single point with band energies, 3 runs (12 atoms, 75 k-points): from 7 s (bands at 24 k-points) to 14 s (bands at 85 k-points) on 4 vCPUs (AMD EPYC), summing to 35 s.", "r²SCAN single point with band energies, 3 runs (12 atoms, 75 k-points): from 14 s (bands at 279 k-points) to 24 s (bands at 320 k-points) on 16 vCPUs (AMD EPYC), summing to 53 s.", "BoltzTraP2, band interpolation and Boltzmann transport (12 atoms, 5 bands, 435 irreducible k-points): 24 s on 4 vCPUs (Intel Xeon).", "Together these used 18 vCPU-minutes."]}}